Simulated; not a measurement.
{"formula": "Ca3SiO", "space_group": "Pnma", "property": "point defect", "of": {"defect": "Cl on O's site"}, "method": {"name": "HSE06 supercell at one k-point, with the atoms held where r²SCAN left them after a search in PBEsol, and corrected for its size", "program": "VASP 6.6.1, with our DFT code for the band gap and the permittivities, and pydefect 0.10.1 for the correction", "known_error": "Twenty donors' levels were 0.13 eV from measured ones on average, but the eight deeper than 0.1 eV were 0.3 off and the worst 1.2."}, "notes": ["Charges from +1 to −1 were calculated, in a supercell of 80 atoms whose images lie 13.3 Å apart. There, at one mean-value k-point, away from Γ, VASP relaxed nine defect structures with PBEsol, and then, with r²SCAN, the best at each charge that the defect held. A relaxation stops, often at its first step in the second functional, once it is predicted to gain under 4 meV more in the first or 8 meV in the second, and that gain is counted. One that runs out of steps may have up to 50 meV left. The size correction (after Kumagai and Oba) uses a static permittivity of 28 to 32 by axis, from our DFT code's perturbation theory with r²SCAN. That functional gives this crystal a direct gap of only 0.33 eV, so the permittivity is a rough one, from a coarse k-mesh that avoids the points of high symmetry.", "Only the nearest neighbours are listed, so longer bonds may be left out.", "A shallow level's depth isn't the hybrid's own, since the model takes its mass and permittivity from the study in r²SCAN."], "caution": "Some of these results are doubtful; see the notes after them.", "structure": {"cell": {"a": 6.638, "b": 9.396, "c": 6.656}, "sites": [["Ca", "4c", -0.0016, 0.25, 0.035], ["Ca", "8d", 0.2366, 0.5177, 0.2634], ["Si", "4c", 0.0055, 0.25, 0.5009], ["O", "4a", 0, 0, 0]], "relaxed_in": "r²SCAN", "starting_structure": "a measured one from the Crystallography Open Database"}, "values": {"host_band_gap_eV": 0.61, "stable_charges": [1, 0], "further_charges_may_be_stable": true, "transition_levels": [{"charges": "+1/0", "above_valence_band_eV": 0.61, "below_conduction_band_eV": 0.0, "kind": "shallow donor"}]}, "ground_state": {"method": "r²SCAN", "program": "our DFT code", "energy_above_hull_meV_per_atom": 0, "magnetic_order": "none"}, "notes_on_the_results": {"notes": ["VASP then ran HSE06 on two of the defect's structures and on the perfect cell, with the atoms held. Those are the states that were stable in r²SCAN or might become so, and the hybrid hasn't tested any other charge. The valence-band top is the perfect cell's highest level, moved by r²SCAN's step from its k-point to the true top, and the gap of 0.6 eV is HSE06's by our DFT code.", "As the Fermi level rises through the gap, the defect's charge goes from +1 to 0. (+1/0) is shallow: no deeper state of its electron was found, and a hydrogen-like model with a calculated band mass of 0.18 free-electron masses binds it by under 0.01 eV. No negative state was found to be stable in the gap.", "Counting from the valence-band top, the study from r²SCAN's energies, in the same gap, has (+1/0) shallow, under 0.01 eV from the conduction-band bottom by a hydrogen-like model.", "At a charge of +1, it has 6 Ca at 2.59 Å, where O had 6 Ca at 2.36 Å.", "In HSE06 some of the charge is in a band at a charge of 0, so that state is left out.", "At a charge of −1 the extra electrons spread widely from each of the search's usual starting structures that settled in PBEsol, whose conduction band lies too low. So three distorted starting structures were relaxed again at a k-point where that band lies 0.40 eV higher. None gave a settled structure with those electrons localised in the gap. A DX centre isn't ruled out.", "These further numbers aren't settled. A state at a charge of 0 isn't counted, since some of the charge is in a band. If it is counted, then by HSE06's own states, at +1 and 0, (+1/0) lies 0.21 eV inside the conduction band. The energy of so spread an electron depends on the cell. At its one k-point, the perfect crystal's lowest empty level lies 0.40 eV above the conduction-band bottom, and the electron gains up to 0.08 eV by exchange with itself.", "The remaining notes are on the crystal's structure and ground state.", "In r²SCAN, a gap as narrow as this crystal's is often half the real one, or less."]}, "run_times": {"this_property": ["Our DFT code, r²SCAN single point (20 atoms, 24 k-points): 11 s on 4 vCPUs (AMD EPYC).", "Our DFT code, HSE06 single point (20 atoms, 32 k-points): 1.8 min on 16 vCPUs (AMD EPYC).", "Our DFT code, r²SCAN single point with band energies (20 atoms, 54 k-points, bands at 4 k-points): 20 s on 4 vCPUs (AMD EPYC).", "Our DFT code, r²SCAN DFPT permittivity and Born charges with their ground state (20 atoms, 24 k-points): 2.4 min on 16 vCPUs (AMD EPYC).", "Our DFT code, r²SCAN DFPT Γ-point phonons with their ground state (20 atoms, 24 k-points): 23 min on 16 vCPUs (AMD EPYC).", "pydefect, finite-size charge corrections, 9 runs: 2 to 3 s each on 4 vCPUs, summing to 19 s.", "Its runs, timed or not, include those on the perfect crystal, and the semilocal search for the defect's structures."]}}